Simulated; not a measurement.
{"series": "H in the O vacancy → the vacancy + H on a nearby anion, in a cell of charge +1, at the vacancy that O145 leaves in a stack of orthorhombic HfO₂(100) on amorphous SiO₂, and in stacks of the same bonding, by the share of Zr among Hf and Zr", "what_changes": "the share of Zr among Hf and Zr", "about": "These values are gathered from the members' own records, and the series may have further members that aren't given here. A pair of members is compared in the methods that have both. The methods disagree on it if two put it in opposite orders, each by more than any stated margin, and it's otherwise too close to tell if one is within that margin. Signs are counted likewise. A percentage is null where the mean size is within the margin. Agreement between methods doesn't show that they're right.", "quantities": [{"quantity": "the barrier from the start, in eV", "methods_and_checks": ["Plane-wave PAW DFT, with waves that fade out about a cutoff of 510 eV and end at 561, the one k-point (¼, ¼, ¼) and 0.01 eV of Gaussian smearing. A learned potential proposed each route, and r²SCAN and HSE06 each relaxed its ends and its elastic band, unless a member's note says otherwise. The other hybrids are single points on HSE06's path, and the other functionals on r²SCAN's. Each member has its own lowest route, so the partner atoms can differ, as well as what the series changes. A route has a start and an end. Each is this route's own local minimum, with the reactants or the products side by side, and their lowest form can lie well under it. Against 10 measured activation energies of H₂'s reaction with dangling bonds and of the H's loss, with zero-point terms, HSE06 was 0.35 eV off on average (16% of their size). That missed our marks, but beat predicting no change between like cases. The others' mean misses were: HISS 0.36 eV (17%), r²SCAN 0.39 eV (18%). At the Si and Ge of a channel, its barriers counted from H₂ in the gas were on average 0.33 eV too low (21%), and its energies to free an H atom 0.48 eV too high (18%). Some of the measured barriers count from H₂ dissolved in the oxide, which could move that first error by 0.1 eV (6%) either way. Those are all in Si, SiGe, SiC or SiO₂, and no other material's, passivant's or step's energy was checked."], "members": [{"member": "0%: a vacancy of O, with orthorhombic HfO₂", "HSE06": 2.29, "HISS": 2.52, "r²SCAN": 2.39}, {"member": "50%: a vacancy of O, with orthorhombic Hf₀.₅Zr₀.₅O₂", "HSE06": 2.3, "HISS": 2.51, "r²SCAN": 2.39}], "agreement": {"margin": 0.05, "all methods": {"on_each_member's_sign": {"agree": 2, "disagree": 0}, "on_each_pair's_order": {"agree": 0, "disagree": 0, "too_close_to_tell": 1}}, "HISS against HSE06": {"on_each_member's_sign": {"agree": 2, "disagree": 0}, "on_each_pair's_order": {"agree": 0, "disagree": 0, "too_close_to_tell": 1}, "mean_difference": 0.22, "mean_absolute_difference_as_percent_of_the_mean_size": 9.6, "mean_absolute_difference_in_changes_between_members_as_percent_of_their_mean_size": null}, "r²SCAN against HSE06": {"on_each_member's_sign": {"agree": 2, "disagree": 0}, "on_each_pair's_order": {"agree": 0, "disagree": 0, "too_close_to_tell": 1}, "mean_difference": 0.095, "mean_absolute_difference_as_percent_of_the_mean_size": 4.1, "mean_absolute_difference_in_changes_between_members_as_percent_of_their_mean_size": null}}}, {"quantity": "the reverse barrier, in eV", "methods_and_checks": ["Plane-wave PAW DFT, with waves that fade out about a cutoff of 510 eV and end at 561, the one k-point (¼, ¼, ¼) and 0.01 eV of Gaussian smearing. A learned potential proposed each route, and r²SCAN and HSE06 each relaxed its ends and its elastic band, unless a member's note says otherwise. The other hybrids are single points on HSE06's path, and the other functionals on r²SCAN's. Each member has its own lowest route, so the partner atoms can differ, as well as what the series changes. A route has a start and an end. Each is this route's own local minimum, with the reactants or the products side by side, and their lowest form can lie well under it. Against 10 measured activation energies of H₂'s reaction with dangling bonds and of the H's loss, with zero-point terms, HSE06 was 0.35 eV off on average (16% of their size). That missed our marks, but beat predicting no change between like cases. The others' mean misses were: HISS 0.36 eV (17%), r²SCAN 0.39 eV (18%). At the Si and Ge of a channel, its barriers counted from H₂ in the gas were on average 0.33 eV too low (21%), and its energies to free an H atom 0.48 eV too high (18%). Some of the measured barriers count from H₂ dissolved in the oxide, which could move that first error by 0.1 eV (6%) either way. Those are all in Si, SiGe, SiC or SiO₂, and no other material's, passivant's or step's energy was checked."], "members": [{"member": "0%: a vacancy of O, with orthorhombic HfO₂", "HSE06": 0.46, "HISS": 0.52, "r²SCAN": 0.44}, {"member": "50%: a vacancy of O, with orthorhombic Hf₀.₅Zr₀.₅O₂", "HSE06": 0.41, "HISS": 0.44, "r²SCAN": 0.4}], "agreement": {"margin": 0.05, "all methods": {"on_each_member's_sign": {"agree": 2, "disagree": 0}, "on_each_pair's_order": {"agree": 0, "disagree": 0, "too_close_to_tell": 1}}, "HISS against HSE06": {"on_each_member's_sign": {"agree": 2, "disagree": 0}, "on_each_pair's_order": {"agree": 0, "disagree": 0, "too_close_to_tell": 1}, "mean_difference": 0.045, "mean_absolute_difference_as_percent_of_the_mean_size": 10.3, "mean_absolute_difference_in_changes_between_members_as_percent_of_their_mean_size": 60.0}, "r²SCAN against HSE06": {"on_each_member's_sign": {"agree": 2, "disagree": 0}, "on_each_pair's_order": {"agree": 0, "disagree": 0, "too_close_to_tell": 1}, "mean_difference": -0.015, "mean_absolute_difference_as_percent_of_the_mean_size": 3.4, "mean_absolute_difference_in_changes_between_members_as_percent_of_their_mean_size": 20.0}}}, {"quantity": "the reaction energy, in eV", "methods_and_checks": ["Plane-wave PAW DFT, with waves that fade out about a cutoff of 510 eV and end at 561, the one k-point (¼, ¼, ¼) and 0.01 eV of Gaussian smearing. A learned potential proposed each route, and r²SCAN and HSE06 each relaxed its ends and its elastic band, unless a member's note says otherwise. The other hybrids are single points on HSE06's path, and the other functionals on r²SCAN's. Each member has its own lowest route, so the partner atoms can differ, as well as what the series changes. A route has a start and an end. Each is this route's own local minimum, with the reactants or the products side by side, and their lowest form can lie well under it. Against 10 measured activation energies of H₂'s reaction with dangling bonds and of the H's loss, with zero-point terms, HSE06 was 0.35 eV off on average (16% of their size). That missed our marks, but beat predicting no change between like cases. The others' mean misses were: HISS 0.36 eV (17%), r²SCAN 0.39 eV (18%). At the Si and Ge of a channel, its barriers counted from H₂ in the gas were on average 0.33 eV too low (21%), and its energies to free an H atom 0.48 eV too high (18%). Some of the measured barriers count from H₂ dissolved in the oxide, which could move that first error by 0.1 eV (6%) either way. Those are all in Si, SiGe, SiC or SiO₂, and no other material's, passivant's or step's energy was checked."], "members": [{"member": "0%: a vacancy of O, with orthorhombic HfO₂", "HSE06": 1.83, "HISS": 2.0, "r²SCAN": 1.95}, {"member": "50%: a vacancy of O, with orthorhombic Hf₀.₅Zr₀.₅O₂", "HSE06": 1.89, "HISS": 2.07, "r²SCAN": 1.99}], "agreement": {"margin": 0.05, "all methods": {"on_each_member's_sign": {"agree": 2, "disagree": 0}, "on_each_pair's_order": {"agree": 0, "disagree": 0, "too_close_to_tell": 1}}, "HISS against HSE06": {"on_each_member's_sign": {"agree": 2, "disagree": 0}, "on_each_pair's_order": {"agree": 1, "disagree": 0}, "mean_difference": 0.175, "mean_absolute_difference_as_percent_of_the_mean_size": 9.4, "mean_absolute_difference_in_changes_between_members_as_percent_of_their_mean_size": 16.7}, "r²SCAN against HSE06": {"on_each_member's_sign": {"agree": 2, "disagree": 0}, "on_each_pair's_order": {"agree": 0, "disagree": 0, "too_close_to_tell": 1}, "mean_difference": 0.11, "mean_absolute_difference_as_percent_of_the_mean_size": 5.9, "mean_absolute_difference_in_changes_between_members_as_percent_of_their_mean_size": 33.3}}}]}